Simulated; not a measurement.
{"formula": "CeVSb3", "space_group": "Pbcm", "property": "electric field gradients and quadrupole couplings", "method": {"name": "r²SCAN+rVV10", "program": "dft", "known_error": "In our tests on 74 crystals, none a known magnet or with a U, 83 quadrupole couplings lay typically 10% from the measured ones, but small ones can be far off, and in four salts with nearly degenerate d orbitals Fe's Mössbauer splittings were mostly 1.6 to 3 times too large."}, "notes": ["The gradients are for atoms at rest. Vzz is the tensor's principal value of largest size. A coupling is the size of eQVzz/h, for the isotope's tabulated quadrupole moment Q (Stone, IAEA, INDC(NDS)-0833, 2021). A site's number counts its element's sites in the structure's order.", "Spin–orbit coupling is left out, which can move the gradients at and beside Ce and Sb. In our tests it moved some heavy elements' by next to nothing, and Bi's in Bi₂Se₃ by over half.", "The remaining notes are on the crystal's structure and ground state.", "r²SCAN leaves the 4f electron of trivalent Ce at the Fermi level, which can make an insulator a metal. A partly filled 4f shell has several states in r²SCAN, and a calculation can end in one that is up to 0.1 eV per atom above the lowest.", "r²SCAN+rVV10 can give a metal moments that are too large, or that the real one lacks, and can choose the wrong order."], "caution": "Some of these results are doubtful; see the notes after them.", "values": {"sites": {"Ce": {"Vzz_1e21_V_per_m2": null}, "V": {"Vzz_1e21_V_per_m2": -1.23, "asymmetry": 0.69, "isotope": "51V", "quadrupole_coupling_size_MHz": 1.55, "highest_NQR_line_MHz": 0.315}, "Sb1": {"Vzz_1e21_V_per_m2": -38.1, "asymmetry": 0.04, "Vzz_axis": "along a", "isotope": "121Sb", "quadrupole_coupling_size_MHz": 500, "highest_NQR_line_MHz": 150}, "Sb2": {"Vzz_1e21_V_per_m2": 24.4, "asymmetry": 0.06, "Vzz_axis": "at 90° to its shortest bond (to V)", "isotope": "121Sb", "quadrupole_coupling_size_MHz": 320, "highest_NQR_line_MHz": 96.0}, "Sb3": {"Vzz_1e21_V_per_m2": 20.8, "asymmetry": 0.74, "isotope": "121Sb", "quadrupole_coupling_size_MHz": 274, "highest_NQR_line_MHz": 75.6}}}, "structure": {"cell": {"a": 13.117, "b": 6.287, "c": 6.096}, "sites": [["Ce", "4d", 0.1907, 0.0012, 0.25], ["V", "4c", 0.5981, 0.25, 0], ["Sb", "4c", 0.9985, 0.25, 0], ["Sb", "4d", 0.278, 0.4894, 0.25], ["Sb", "4d", 0.4362, 0.1064, 0.25]], "relaxed_in": "r²SCAN+rVV10", "starting_structure": "a calculated one from the Open Quantum Materials Database"}, "ground_state": {"method": "r²SCAN+rVV10", "program": "dft", "energy_above_hull_meV_per_atom": 0, "magnetic_order": "ferrimagnetic", "kind_of_order_is_decided_in_this_method": false}, "notes_on_the_results": {"notes": ["In 10²¹ V/m², Vzz comes out as −4.01 (asymmetry 0.98) at Ce. That isn't given as a value, since the f shell may be partly filled, and this calculation can't be relied on for which of its orbitals are filled.", "By Löwdin's projections, Sb1's p orbital along the axis of Vzz holds 1.37 electrons, and the two across it 1.01 each on average; Sb2's p orbital along the axis of Vzz holds 1.09 electrons, and the two across it 1.29 each on average; Sb3's p orbital along the axis of Vzz holds 1.04 electrons, and the two across it 1.24 each on average. These counts move charge from anions to cations, so they compare only between sites with like neighbours, and to about 0.03 electron. In our tests such counts followed large changes of a gradient, but not always those of about 10%.", "At V, a coarser mesh of k-points may change the gradient by up to a quarter, or by 0.04 × 10²¹ V/m² where it is small.", "The gradients are those of the magnetic state, whose order, uneven filling of the orbitals or slight distortion can give a site a gradient or an asymmetry that the structure's symmetry forbids. Where it makes a site's atoms differ, the largest is given. Vzz runs from −4.01 to +3.98 at Ce and from −1.23 to −1.05 at V. An NQR line leaves out the hyperfine field of that order, which would split it.", "Where the asymmetry is near 1, Vzz's sign and axis say little.", "The remaining notes are on the crystal's structure and ground state.", "The magnetic order is undecided, since the lowest states are too close to rank with confidence."]}, "run_times": {"this_property": ["r²SCAN+rVV10 single point with electric field gradients, with its SCF unconverged, 2 runs (20 atoms, spin-polarised): 37 min (180 k-points) and 2.1 h (360 k-points) on 16 vCPUs (AMD EPYC).", "r²SCAN+rVV10 single point with electric field gradients (20 atoms, 360 k-points, spin-polarised): 2.2 h on 16 vCPUs (AMD EPYC).", "r²SCAN+rVV10 single point with electric field gradients (20 atoms, 180 k-points, spin-polarised): 23 min on 32 vCPUs (Intel Xeon).", "r²SCAN+rVV10 single point, with its SCF unconverged (20 atoms, 180 k-points, spin-polarised): 41 min on 16 vCPUs (AMD EPYC).", "r²SCAN+rVV10 single point (20 atoms, 180 k-points, spin-polarised): 47 min on 32 vCPUs (Intel Xeon).", "Together these used 126 vCPU-hours."]}}